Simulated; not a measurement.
{"formula": "Gd2Zr2O5Se2", "space_group": "I4/mmm", "property": "magnetic ground state among collinear orders", "method": {"name": "r²SCAN", "program": "dft", "known_error": "On compounds whose moments are Gd's in our tests, it told rightly whether a magnet has a net moment or is an antiferromagnet in 74 of 88, and gave a net moment to 14 of the 68 antiferromagnets. Its competing phases and elements may have used any of our builds. Put on one zero, their energies agreed within 0.13 meV per atom in nine of ten, but about one magnetic run in fifty ended in another state."}, "notes": ["The moments are spins alone, and a site's is that within a sphere whose radius is about 0.4 of its atom's shortest bond.", "The gap in r²SCAN is typically 20 to 30% too narrow, by our tests."], "caution": "Some of these results are doubtful; see the notes after them.", "values": {"magnetic_order": "antiferromagnetic", "kind_of_order_is_decided_in_this_method": true, "net_moment_μB_per_formula_unit": 0.0, "site_moments_μB": {"Gd": [6.93, -6.93]}, "list_of_orders": [{"order": "the ground state's order (spins opposed in half of the Gd–Gd pairs at 3.98 Å, half at 4.97 Å, all at 5.63 Å and none at 8.17 Å)", "energy_meV_per_magnetic_atom": -2.0}, {"order": "spins opposed in half of the Gd–Gd pairs at 3.98 Å, half at 4.97 Å, all at 5.63 Å and all at 8.17 Å", "energy_meV_per_magnetic_atom": -2.0}, {"order": "spins opposed in all of the Gd–Gd pairs at 3.98 Å, half at 4.97 Å, none at 5.63 Å and all at 8.17 Å", "energy_meV_per_magnetic_atom": -0.3}, {"order": "spins opposed in all of the Gd–Gd pairs at 3.98 Å, half at 4.97 Å, none at 5.63 Å and none at 8.17 Å", "energy_meV_per_magnetic_atom": -0.3}, {"order": "parallel spins", "energy_meV_per_magnetic_atom": 0}]}, "structure": {"cell": {"a": 3.983, "c": 24.544}, "sites": [["Gd", "4e", 0, 0, 0.3335], ["Zr", "4e", 0, 0, 0.0797], ["O", "2a", 0, 0, 0], ["O", "8g", 0, 0.5, 0.1034], ["Se", "4e", 0, 0, 0.2064]], "relaxed_in": "r²SCAN", "starting_structure": "a calculated one from the Alexandria database"}, "ground_state": {"method": "r²SCAN", "program": "dft", "energy_above_hull_meV_per_atom": 25}, "notes_on_the_results": {"notes": ["By their coarse meshes of k-points, the list's energies can be several meV off.", "Spins are opposed in half of the Gd–Gd pairs at 3.98 Å and in half at 4.97 Å. The spins form (101) layers 1.3 to 2.6 Å apart, two up and two down. The pairs that Se bridges at over 140° are Gd–Se–Gd at 5.63 Å (142°), all opposed.", "This is the lowest state found from eight collinear starts. The list's distances and energies, per Gd, are from rougher runs with fewer k-points, on the structure relaxed from parallel spins. With the full k-points, and relaxed only where that promised a gain, this state lies 2.0 meV per Gd below parallel spins. Relaxing this order promised next to no gain, so its structure is the one to which the parallel start relaxed. The list leaves out further states, from 0.0 up."]}}